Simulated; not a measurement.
{"series": "Core levels after a step on amorphous SiO₂ with 4.1 OH per nm²: SiPh(OMe)₃ binds at O–H and loses L as HL", "what_changes": "which ligand L reacts", "about": "These values are gathered from the members' own records, and the series may have further members that aren't given here. A pair of members is compared in the methods that have both. The methods disagree on it if two put it in opposite orders, each by more than any stated margin, and it's otherwise too close to tell if one is within that margin. Signs are counted likewise. A percentage is null where the mean size is within the margin. Agreement between methods doesn't show that they're right.", "quantities": [{"quantity": "Si 2p3/2 binding energy from the clean face's vacuum level, in eV", "methods_and_checks": ["Plane-wave PAW DFT in VASP 6.6.1, as the difference of total energies with and without a core hole, corrected on a surface for the hole's periodic images. Each functional takes the same structure, which r²SCAN+rVV10 in our DFT code relaxed, mostly from a learned potential's proposal. Each element's binding energies are tied to one measured line, so the functionals' agreement on their size shows little, and it's their changes between members that test them. The runs have a frozen core, and on our test molecules r²SCAN's 2p shifts of Al, Si, P and S were on average 6 to 7% larger than all-electron PySCF's, by up to 0.6 eV, and some metals' were off by as large a share or more. A small shift whose initial- and final-state parts nearly cancel can be off by a larger one. A member with unlike atoms of an element gives the sort that its note names. Unless the quantity names an element, that atom can be of another element from one member to the next, as the one that binds comes first. Outside metals each face has its own zero, its vacuum level, so a change of binding energy between faces includes that of their potentials, and spectra wouldn't show it as it stands. Members can differ in their site and coverage, and their own records have the known errors."], "members": [{"member": "OMe", "note": "2p3/2 of Si in C8H11O2Si, bonded to 2 O and C, and to O of the surface; its sort is unchecked against measurements", "r²SCAN": 107.79, "HSE06": 107.85, "PBEsol": 107.64}, {"member": "Ph", "note": "2p3/2 of Si in C3H9O3Si, bonded to 3 O, and to O of the surface; its sort is unchecked against measurements", "r²SCAN": 108.26, "HSE06": 108.3, "PBEsol": 108.05}], "agreement": {"margin": 0.1, "all methods": {"on_each_member's_sign": {"agree": 2, "disagree": 0}, "on_each_pair's_order": {"agree": 1, "disagree": 0}}, "HSE06 against r²SCAN": {"on_each_member's_sign": {"agree": 2, "disagree": 0}, "on_each_pair's_order": {"agree": 1, "disagree": 0}, "mean_difference": 0.05, "mean_absolute_difference_as_percent_of_the_mean_size": 0.0, "mean_absolute_difference_in_changes_between_members_as_percent_of_their_mean_size": 4.3}, "PBEsol against r²SCAN": {"on_each_member's_sign": {"agree": 2, "disagree": 0}, "on_each_pair's_order": {"agree": 1, "disagree": 0}, "mean_difference": -0.18, "mean_absolute_difference_as_percent_of_the_mean_size": 0.2, "mean_absolute_difference_in_changes_between_members_as_percent_of_their_mean_size": 12.8}}}, {"quantity": "O 1s binding energy from the clean face's vacuum level, in eV", "methods_and_checks": ["Plane-wave PAW DFT in VASP 6.6.1, as the difference of total energies with and without a core hole, corrected on a surface for the hole's periodic images. Each functional takes the same structure, which r²SCAN+rVV10 in our DFT code relaxed, mostly from a learned potential's proposal. Each element's binding energies are tied to one measured line, so the functionals' agreement on their size shows little, and it's their changes between members that test them. The runs have a frozen core, and on our test molecules r²SCAN's 2p shifts of Al, Si, P and S were on average 6 to 7% larger than all-electron PySCF's, by up to 0.6 eV, and some metals' were off by as large a share or more. A small shift whose initial- and final-state parts nearly cancel can be off by a larger one. A member with unlike atoms of an element gives the sort that its note names. Unless the quantity names an element, that atom can be of another element from one member to the next, as the one that binds comes first. Outside metals each face has its own zero, its vacuum level, so a change of binding energy between faces includes that of their potentials, and spectra wouldn't show it as it stands. Members can differ in their site and coverage, and their own records have the known errors."], "members": [{"member": "OMe", "note": "1s of O in C8H11O2Si, bonded to C and Si; the mean of 1 at 538.15 and 1 at 538.39 in r²SCAN; its sort is unchecked against measurements", "r²SCAN": 538.27, "HSE06": 538.26, "PBEsol": 538.33}, {"member": "Ph", "note": "1s of O in C3H9O3Si, bonded to C and Si; the mean of 2 at 538.18 and 1 at 538.53 in r²SCAN; its sort is unchecked against measurements", "r²SCAN": 538.3, "HSE06": 538.29, "PBEsol": 538.36}], "agreement": {"margin": 0.1, "all methods": {"on_each_member's_sign": {"agree": 2, "disagree": 0}, "on_each_pair's_order": {"agree": 0, "disagree": 0, "too_close_to_tell": 1}}, "HSE06 against r²SCAN": {"on_each_member's_sign": {"agree": 2, "disagree": 0}, "on_each_pair's_order": {"agree": 0, "disagree": 0, "too_close_to_tell": 1}, "mean_difference": -0.01, "mean_absolute_difference_as_percent_of_the_mean_size": 0.0, "mean_absolute_difference_in_changes_between_members_as_percent_of_their_mean_size": null}, "PBEsol against r²SCAN": {"on_each_member's_sign": {"agree": 2, "disagree": 0}, "on_each_pair's_order": {"agree": 0, "disagree": 0, "too_close_to_tell": 1}, "mean_difference": 0.06, "mean_absolute_difference_as_percent_of_the_mean_size": 0.0, "mean_absolute_difference_in_changes_between_members_as_percent_of_their_mean_size": null}}}, {"quantity": "C 1s binding energy from the clean face's vacuum level, in eV", "methods_and_checks": ["Plane-wave PAW DFT in VASP 6.6.1, as the difference of total energies with and without a core hole, corrected on a surface for the hole's periodic images. Each functional takes the same structure, which r²SCAN+rVV10 in our DFT code relaxed, mostly from a learned potential's proposal. Each element's binding energies are tied to one measured line, so the functionals' agreement on their size shows little, and it's their changes between members that test them. The runs have a frozen core, and on our test molecules r²SCAN's 2p shifts of Al, Si, P and S were on average 6 to 7% larger than all-electron PySCF's, by up to 0.6 eV, and some metals' were off by as large a share or more. A small shift whose initial- and final-state parts nearly cancel can be off by a larger one. A member with unlike atoms of an element gives the sort that its note names. Unless the quantity names an element, that atom can be of another element from one member to the next, as the one that binds comes first. Outside metals each face has its own zero, its vacuum level, so a change of binding energy between faces includes that of their potentials, and spectra wouldn't show it as it stands. Members can differ in their site and coverage, and their own records have the known errors."], "members": [{"member": "OMe", "note": "1s of C in C8H11O2Si, bonded to 2 C and Si; its sort is unchecked against measurements", "r²SCAN": 289.56, "HSE06": 289.63, "PBEsol": 289.68}, {"member": "Ph", "note": "1s of C in C3H9O3Si, bonded to 3 H and O; its sort is unchecked against measurements", "r²SCAN": 292.23, "HSE06": 292.26, "PBEsol": 292.13}], "agreement": {"margin": 0.1, "all methods": {"on_each_member's_sign": {"agree": 2, "disagree": 0}, "on_each_pair's_order": {"agree": 1, "disagree": 0}}, "HSE06 against r²SCAN": {"on_each_member's_sign": {"agree": 2, "disagree": 0}, "on_each_pair's_order": {"agree": 1, "disagree": 0}, "mean_difference": 0.05, "mean_absolute_difference_as_percent_of_the_mean_size": 0.0, "mean_absolute_difference_in_changes_between_members_as_percent_of_their_mean_size": 1.5}, "PBEsol against r²SCAN": {"on_each_member's_sign": {"agree": 2, "disagree": 0}, "on_each_pair's_order": {"agree": 1, "disagree": 0}, "mean_difference": 0.01, "mean_absolute_difference_as_percent_of_the_mean_size": 0.0, "mean_absolute_difference_in_changes_between_members_as_percent_of_their_mean_size": 8.2}}}, {"quantity": "shift from the substrate's own line, of a surface atom that the species has changed, in eV", "methods_and_checks": ["Plane-wave PAW DFT in VASP 6.6.1, as the difference of total energies with and without a core hole, corrected on a surface for the hole's periodic images. Each functional takes the same structure, which r²SCAN+rVV10 in our DFT code relaxed, mostly from a learned potential's proposal. Each element's binding energies are tied to one measured line, so the functionals' agreement on their size shows little, and it's their changes between members that test them. The runs have a frozen core, and on our test molecules r²SCAN's 2p shifts of Al, Si, P and S were on average 6 to 7% larger than all-electron PySCF's, by up to 0.6 eV, and some metals' were off by as large a share or more. A small shift whose initial- and final-state parts nearly cancel can be off by a larger one. A member with unlike atoms of an element gives the sort that its note names. Unless the quantity names an element, that atom can be of another element from one member to the next, as the one that binds comes first. Outside metals each face has its own zero, its vacuum level, so a change of binding energy between faces includes that of their potentials, and spectra wouldn't show it as it stands. Members can differ in their site and coverage, and their own records have the known errors."], "members": [{"member": "OMe", "note": "1s of surface O bonded to Si, and to Si of the species; its sort is unchecked against measurements", "r²SCAN": 0.08, "HSE06": 0.09, "PBEsol": 0.13}, {"member": "Ph", "note": "1s of surface O bonded to Si, and to Si of the species; its sort is unchecked against measurements", "r²SCAN": -0.03, "HSE06": -0.02, "PBEsol": 0.0}], "agreement": {"margin": 0.1, "all methods": {"on_each_member's_sign": {"agree": 0, "disagree": 0, "too_close_to_tell": 2}, "on_each_pair's_order": {"agree": 1, "disagree": 0}}, "HSE06 against r²SCAN": {"on_each_member's_sign": {"agree": 0, "disagree": 0, "too_close_to_tell": 2}, "on_each_pair's_order": {"agree": 1, "disagree": 0}, "mean_difference": 0.01, "mean_absolute_difference_as_percent_of_the_mean_size": null, "mean_absolute_difference_in_changes_between_members_as_percent_of_their_mean_size": 0.0}, "PBEsol against r²SCAN": {"on_each_member's_sign": {"agree": 0, "disagree": 0, "too_close_to_tell": 2}, "on_each_pair's_order": {"agree": 1, "disagree": 0}, "mean_difference": 0.04, "mean_absolute_difference_as_percent_of_the_mean_size": null, "mean_absolute_difference_in_changes_between_members_as_percent_of_their_mean_size": 18.2}}}]}